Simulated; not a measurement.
{"reaction": "[Ba(H₂O)₉]²⁺ + C₅H₇O₂⁻ ⇌ [Ba(C₅H₇O₂)(H₂O)₇]⁺ + 2 H₂O", "what": "Binding of C₅H₇O₂⁻, to give Ba(II) with 1 × acetylacetonate, at a net charge of +1", "ligand": {"name": "acetylacetonate", "as_a_neutral_molecule": "C₅H₈O₂", "SMILES_without_its_movable_protons,_and_with_its_donors_numbered": "CC(=[O:1])[CH-:3]C(C)=[O:2]"}, "about": "An equilibrium in water at 25 °C and infinite dilution, of the sort that decides what wet etches, cleans and polishes dissolve and keep in solution. A complex here has one central atom, and is given in its lowest form found, with whatever number of bound waters that has. Ions and ligands are crossed to fill series, so many of these species would really precipitate, polymerise or react further, or form too slowly to be seen, and none of that is considered.", "series": ["Binding of C₅H₇O₂⁻, to give M(II) with 1 × acetylacetonate, at a net charge of +1", "Binding of L, with a charge of −1, to give Ba(II) with 1 × L, at a net charge of +1", "Binding of C₅H₇O₂⁻, to give Ba(II) with n × acetylacetonate, at a net charge of +2 − n"], "method": {"solvent": "There are two models of the water, both inside a continuum. The fuller one gives each solute 12 explicit outer waters, beyond any that are bound to its centre. The other has no outer waters. The continuum has no hydrogen bonds, and hydrates small or highly charged ions too weakly, so without outer waters a reaction that neutralises charge is often too favourable by many powers of ten.", "structures": "The learned potential OrbMol-v2, with a cheap continuum and corrections from DFT, searched the number of bound waters, the donors, the protons' places, the shape and the conformation. The lowest forms were then relaxed in B3LYP-D4 by PySCF, in C-PCM water with SMD's radii, with def2-SVP on H to F, def2-TZVP on heavier atoms (less the main groups' f functions), and diffuse functions on N, chalcogens and halogens. They were ranked by their free energy in ωB97M-V, the main method, less 8 kJ/mol for each bound water, which is our estimate of its gain from outer waters. The lowest was given outer waters, as were any close second and any likely form with one or two more bound waters, which may last only among outer ones. The lowest of those was then taken, by that method and the potential's vibrations, or by DFT's own where those were in doubt. It's used in every method. The model with no outer waters uses the form from which that cluster was begun, which needn't be its own lowest. Except under its clusters, a species is described below as it is with no outer waters.", "outer_waters": "The learned potential searched about 250 arrangements of the outer waters on that form, and B3LYP-D4 relaxed the whole of the likeliest cluster in which the solute keeps its protons and ligands. Its vibrations are from one-sided differences of DFT's forces, less the potential's estimate of their anharmonic error. A solute X has the chemical potential of X(H₂O)₁₂, less that of (H₂O)₁₂ at a twelfth of the liquid's concentration. One minimum so stands for the liquid's many arrangements. Bound waters may come off as it relaxes, which leaves more than 12 outer ones, and those further ones are subtracted at water's own chemical potential. The solute's conformation isn't searched again among the waters, so it may keep an inner hydrogen bond that they would really open. A free ligand, or an ion with only water's ligands, usually has the mean of two or three independent searches. Any CCSD(T) value with outer waters is ωB97M-V's, plus what CCSD(T) changes in the reaction without them, in which each proton is for this counted as H₃O⁺ less H₂O. There is none if a species has another form among the waters.", "free_energies": "All methods share the terms for nuclear motion: a rigid rotor with B3LYP-D4's unscaled harmonic vibrations, from differences of its forces, with Grimme's free-rotor entropy for modes under about 100 cm⁻¹. Small imaginary wavenumbers, which waters' nearly free turns often give, count as real. The terms include the spin's multiplicity and the symmetry number, which for a complex and its clusters is that of its donors on the nearest ideal polyhedron, halved if it's chiral and its ligand isn't. A linear complex has the whole molecule's, if that is larger. Other forms, conformers and orbital degeneracy aren't counted. Solutes are at 1 mol/L, and water is the pure liquid.", "energies": "Final energies are single points by PySCF, in the def2-TZVPD basis with density fitting, in SMD's continuum of water at 25 °C, with SMD18's radii for Br and I and at least 2 Å for each metal. Elements past Kr have def2's scalar-relativistic core potentials, and there is no other relativity, no spin–orbit coupling and no counterpoise correction. The second continuum is C-PCM, with 1.2 times the van der Waals radii (1.32 Å for H, and at least 2.4 Å for metals) and no surface tensions. The values in a vacuum are on the same structures. There most ions with two or more negative charges don't bind their last electrons, which only the basis holds in. Ba's radius in SMD is set to 2.68 Å, from Mantina and colleagues (doi:10.1021/jp8111556), in place of PySCF's default of 2.49 Å.", "water": "With outer waters, a water molecule's chemical potential is the step from (H₂O)₁₂ to (H₂O)₁₃, by the means of about 16 searches of each. Without them, it's that of one molecule in the continuum, at 55.34 mol/L.", "properties": "Charges, spins and Wiberg's bond orders are of ωB97M-V's orbitals in SMD, in intrinsic atomic orbitals that are built on the free atoms' Hartree–Fock orbitals. The frontier levels are that calculation's too, where the lowest empty one is often a diffuse state, and the dipole is about the centre of mass.", "tests": "Of 464 species that were searched again with twice the starts, 13 came out over 14 kJ/mol lower with outer waters, which is 2.5 powers of ten in a constant, and 13 as much higher. The largest fall was 25 kJ/mol. Of 925 searches of outer waters on ions that had several, 1 ended over 25 kJ/mol above their middle one, or the lower of two. Such a stray is left out, but wouldn't be noticed in a complex with a ligand, which nearly always has only one. In 189 reactions with no outer waters, ωB97M-V/def2-QZVPPD was 2.9 kJ/mol from the main method on average (4.2% of their free energies' mean size). In 189 reactions with no outer waters, ωB97M-V by Psi4 was 0.9 kJ/mol from the main method on average (1.3% of their free energies' mean size).", "runs": "The runs below include those on rival forms, whose warnings needn't apply to the forms that are used."}, "results": [{"model": "with 12 outer waters", "equation": "[Ba(H₂O)₉]²⁺ + C₅H₇O₂⁻ ⇌ [Ba(C₅H₇O₂)(H₂O)₇]⁺ + 2 H₂O", "known_error": "Against 553 binding constants that were measured, or follow from measured constants, ωB97M-V's values with 12 outer waters were 2.5 powers of ten off on average (50% of their mean size), with a mean error of +1.8. The other methods' average misses were: PBE0-D3(BJ) 3.3, r²SCAN-D4 2.9, CCSD(T) 2.5 (on 131). Between like-charged cases that differ only in the ion or the ligand, the 2741 changes were off by 67% of their measured mean size, and 92% of the 1754 of a power of ten or more had the right sign. Within one oxidation state, the 2708 changes were off by 67% of their measured mean size, and 92% of the 1736 of a power of ten or more had the right sign. The check of ωB97M-V, whose marks were 2 powers of ten, 50% and 85%, was missed. For the 172 with a ligand that we class, like this one, as binding by two donors, the mean error was +2.3, with a standard deviation of 1.8. For the 137 with this case's charges, the mean error was +1.3, with a standard deviation of 2.0. For the 10 with this ion, the mean error was +0.8, with a standard deviation of 3.5. For the 27 with this ligand, the mean error was +2.8, with a standard deviation of 1.5.", "scatter": "Independent searches of one solute's outer waters scatter by about 6 kJ/mol, which here is a standard deviation of about 1.4 in the value.", "log₁₀ K of binding": {"ωB97M-V": 4.7, "PBE0-D3(BJ)": 6.6, "r²SCAN-D4": 5.8}, "agreement": "The 3 methods agree in sign, and span 1.9, or 40% of ωB97M-V's value. They share the structures and the model of the water, whose errors aren't in that spread."}, {"model": "with no outer waters", "equation": "[Ba(H₂O)₉]²⁺ + C₅H₇O₂⁻ ⇌ [Ba(C₅H₇O₂)(H₂O)₇]⁺ + 2 H₂O", "known_error": "Against 553 binding constants that were measured, or follow from measured constants, ωB97M-V's values with no outer waters were 9.3 powers of ten off on average (185% of their mean size), with a mean error of +9.3. The other methods' average misses were: PBE0-D3(BJ) 10.0, r²SCAN-D4 10.1, LC-ωPBE-D3(BJ) 10.4, CCSD(T) 9.1 (on 188). Between like-charged cases that differ only in the ion or the ligand, the 2741 changes were off by 121% of their measured mean size, and 93% of the 1754 of a power of ten or more had the right sign. Within one oxidation state, the 2708 changes were off by 120% of their measured mean size, and 93% of the 1736 of a power of ten or more had the right sign. The check of ωB97M-V, whose marks were 2 powers of ten, 50% and 85%, was missed. For the 172 with a ligand that we class, like this one, as binding by two donors, the mean error was +9.8, with a standard deviation of 4.6. For the 137 with this case's charges, the mean error was +7.7, with a standard deviation of 4.2. For the 10 with this ion, the mean error was +4.3, with a standard deviation of 5.2. For the 27 with this ligand, the mean error was +10.1, with a standard deviation of 3.0.", "log₁₀ K of binding": {"ωB97M-V": 5.1, "PBE0-D3(BJ)": 5.3, "r²SCAN-D4": 4.9, "LC-ωPBE-D3(BJ)": 5.0}, "agreement": "The 4 methods agree in sign, and span 0.4, or 8% of ωB97M-V's value. They share the structures and the model of the water, whose errors aren't in that spread.", "in_another_continuum": {"ωB97M-V in C-PCM": 7.3}}], "free_energy's_parts_kJ_per_mol": {"ωB97M-V energy in a vacuum": -707.9, "ωB97M-V SMD solvation": 664.0, "B3LYP-D4 nuclear motion, with spin and symmetry": 15.0, "total with no outer waters": -28.9, "ωB97M-V change to the model with outer waters": 2.3, "total with 12 outer waters": -26.6}, "species": [{"species": "[Ba(H₂O)₉]²⁺", "spin": "singlet", "coordination_number": 9, "shape": "tricapped trigonal prismatic", "bonds_to_the_centre": [{"donor": "H₂O", "B3LYP-D4_lengths_Å": [2.837, 2.84, 2.84, 2.843, 2.843, 2.843, 2.853, 2.855, 2.857], "ωB97M-V_bond_orders": [0.04, 0.04, 0.04, 0.04, 0.04, 0.04, 0.04, 0.04, 0.04]}], "ωB97M-V_charges_e": {"Ba": 1.83, "H₂O, on average": 0.02}, "most_positive_proton": {"on": "O", "ωB97M-V_charge_e": 0.421, "B3LYP-D4_bond_length_Å": 0.969}, "ωB97M-V_levels_eV": {"highest filled": -11.929, "lowest empty": 0.195}, "ωB97M-V_dipole_D": 3.7, "ωB97M-V_SMD_solvation_energy_kJ_per_mol": -777.5, "B3LYP-D4_zero_point_energy_kJ_per_mol": 541.3, "B3LYP-D4_symmetric_stretch_of_the_bonds_to_the_centre_cm⁻¹": 205, "symmetry_number": 6, "searched": {"relaxations by the learned potential": 132, "constitutions ranked by DFT": 6, "forms that DFT began to relax": 6}, "other_forms": [{"form": "[Ba(H₂O)₈]²⁺", "spin": "singlet", "shape": "square antiprismatic", "donors": {"H₂O": 8}, "free_energy_above_it_with_no_outer_waters_kJ_per_mol": {"ωB97M-V": -0.6, "PBE0-D3(BJ)": -3.5, "r²SCAN-D4": 1.4, "LC-ωPBE-D3(BJ)": -4.7}}, {"form": "[Ba(H₂O)₇]²⁺", "spin": "singlet", "shape": "capped trigonal prismatic", "donors": {"H₂O": 7}, "free_energy_above_it_with_no_outer_waters_kJ_per_mol": {"ωB97M-V": 2.5, "PBE0-D3(BJ)": -2.9, "r²SCAN-D4": 5.3, "LC-ωPBE-D3(BJ)": -4.9}}], "forms_compared_with_outer_waters": {"about": "Each is from its own search, and as DFT left it. Their free energies are by ωB97M-V and the learned potential's vibrations, and are unsure by about 10 kJ/mol. ", "forms": [{"form": "[Ba(H₂O)₉]²⁺", "spin": "singlet", "shape": "capped square antiprismatic", "donors": {"H₂O": 9}, "free_energy_kJ_per_mol": 0}, {"form": "[Ba(H₂O)₈]²⁺", "spin": "singlet", "shape": "square antiprismatic", "donors": {"H₂O": 8}, "free_energy_kJ_per_mol": 4}]}, "its_clusters_with_outer_waters": [{"hydrogen_bonds_given_to_the_outer_waters": 17, "hydrogen_bonds_taken_from_them": 6, "ωB97M-V_charge_on_them_e": 0.55, "B3LYP-D4_bonds_to_the_centre_Å": {"H₂O": [2.805, 2.842, 2.847, 2.872, 2.889, 2.909, 2.936, 2.967, 2.967]}, "ωB97M-V_chemical_potential_less_that_with_no_outer_waters_kJ_per_mol": 20.3}, {"hydrogen_bonds_given_to_the_outer_waters": 15, "hydrogen_bonds_taken_from_them": 7, "ωB97M-V_charge_on_them_e": 0.37, "B3LYP-D4_bonds_to_the_centre_Å": {"H₂O": [2.824, 2.869, 2.894, 2.898, 2.91, 2.918, 2.924, 2.926, 2.927]}, "ωB97M-V_chemical_potential_less_that_with_no_outer_waters_kJ_per_mol": 21.2}]}, {"species": "C₅H₇O₂⁻", "spin": "singlet", "ωB97M-V_most_negative_donor's_charge_e": -0.73, "ωB97M-V_levels_eV": {"highest filled": -7.917, "lowest empty": 1.159}, "ωB97M-V_dipole_D": 3.38, "ωB97M-V_SMD_solvation_energy_kJ_per_mol": -252.1, "B3LYP-D4_zero_point_energy_kJ_per_mol": 285.4, "symmetry_number": 1, "searched": {"relaxations by the learned potential": 176, "constitutions ranked by DFT": 1, "forms that DFT began to relax": 3}, "its_clusters_with_outer_waters": [{"hydrogen_bonds_given_to_the_outer_waters": 0, "hydrogen_bonds_taken_from_them": 6, "ωB97M-V_charge_on_them_e": -0.41, "ωB97M-V_chemical_potential_less_that_with_no_outer_waters_kJ_per_mol": -14.3}, {"hydrogen_bonds_given_to_the_outer_waters": 0, "hydrogen_bonds_taken_from_them": 5, "ωB97M-V_charge_on_them_e": -0.37, "ωB97M-V_chemical_potential_less_that_with_no_outer_waters_kJ_per_mol": -11.1}, {"hydrogen_bonds_given_to_the_outer_waters": 0, "hydrogen_bonds_taken_from_them": 5, "ωB97M-V_charge_on_them_e": -0.37, "ωB97M-V_chemical_potential_less_that_with_no_outer_waters_kJ_per_mol": -7.1}]}, {"species": "[Ba(C₅H₇O₂)(H₂O)₇]⁺", "spin": "singlet", "coordination_number": 9, "shape": "distorted capped square antiprismatic", "bonds_to_the_centre": [{"donor": "carbonyl O of C₅H₇O₂", "B3LYP-D4_lengths_Å": [2.702, 2.737], "ωB97M-V_bond_orders": [0.05, 0.05]}, {"donor": "H₂O", "B3LYP-D4_lengths_Å": [2.818, 2.82, 2.863, 2.881, 2.901, 2.951, 2.999], "ωB97M-V_bond_orders": [0.04, 0.04, 0.04, 0.04, 0.04, 0.03, "under 0.03"]}], "ωB97M-V_charges_e": {"Ba": 1.82, "C₅H₇O₂": -0.88, "H₂O, on average": 0.01}, "most_positive_proton": {"on": "O", "ωB97M-V_charge_e": 0.424, "B3LYP-D4_bond_length_Å": 0.97}, "ωB97M-V_levels_eV": {"highest filled": -8.484, "lowest empty": 0.296}, "ωB97M-V_dipole_D": 11.7, "ωB97M-V_SMD_solvation_energy_kJ_per_mol": -303.9, "B3LYP-D4_zero_point_energy_kJ_per_mol": 718.2, "symmetry_number": 1, "searched": {"relaxations by the learned potential": 220, "constitutions ranked by DFT": 32, "forms that DFT began to relax": 9}, "other_forms": [{"form": "[Ba(C₅H₇O₂)(H₂O)₆]⁺", "spin": "singlet", "shape": "dodecahedral", "donors": {"carbonyl O of C₅H₇O₂": 2, "H₂O": 6}, "free_energy_above_it_with_no_outer_waters_kJ_per_mol": {"ωB97M-V": -6.3, "PBE0-D3(BJ)": -7.4, "r²SCAN-D4": -4.2, "LC-ωPBE-D3(BJ)": -10.8}}, {"form": "[Ba(C₅H₇O₂)(H₂O)₅]⁺", "spin": "singlet", "shape": "pentagonal bipyramidal", "donors": {"carbonyl O of C₅H₇O₂": 2, "H₂O": 5}, "free_energy_above_it_with_no_outer_waters_kJ_per_mol": {"ωB97M-V": -5.5, "PBE0-D3(BJ)": -8.7, "r²SCAN-D4": -1.2, "LC-ωPBE-D3(BJ)": -13.8}}], "B3LYP-D4_harmonic_wavenumbers_cm⁻¹": "8 14 26 34 35 39 47 51 56 61 65 70 74 78 81 83 93 104 107 111 116 120 135 143 151 160 169 172 182 184 188 192 195 200 205 222 228 230 240 262 296 300 305 321 360 375 378 411 470 528 529 542 582 646 677 690 797 941 944 1023 1024 1028 1036 1220 1265 1353 1355 1395 1425 1426 1430 1456 1536 1552 1573 1574 1575 1576 1584 1590 1612 3028 3029 3102 3104 3146 3146 3204 3477 3652 3680 3724 3766 3767 3769 3822 3827 3828 3829 3843 3848 3848", "B3LYP-D4_atoms_Å": "Ba 0.000 0.000 0.000; C 1.369 -1.379 -4.585; C 1.134 -1.600 -3.104; O 1.189 -0.579 -2.356; C 0.870 -2.925 -2.664; C 0.731 -3.364 -1.328; C 0.520 -4.841 -1.075; O 0.769 -2.610 -0.301; H 0.644 -0.637 -4.960; H 1.283 -2.300 -5.176; H 2.374 -0.950 -4.729; H 0.837 -3.695 -3.434; H 0.494 -5.435 -1.998; H -0.427 -4.981 -0.527; H 1.327 -5.217 -0.424; O -0.103 2.295 1.928; O -1.926 -1.205 -1.742; O 2.594 1.106 0.016; O 1.197 -0.099 2.640; O -0.637 2.202 -1.639; O -2.474 1.055 1.032; O -1.188 -2.237 1.513; H -0.489 -2.729 1.025; H -2.024 1.684 1.625; H 2.162 -0.141 2.733; H -0.879 3.084 -1.316; H -1.513 -1.916 -2.262; H 2.892 1.842 0.572; H 0.459 1.771 2.530; H -0.194 2.359 -2.486; H 0.855 -0.677 3.340; H -0.997 -2.382 2.452; H 0.299 3.175 1.890; H -2.739 -1.599 -1.392; H 3.113 1.181 -0.800; H -3.100 0.574 1.595", "forms_compared_with_outer_waters": {"about": "Each is from its own search, and as DFT left it. Their free energies are by ωB97M-V and the learned potential's vibrations, and are unsure by about 10 kJ/mol. ", "forms": [{"form": "[Ba(C₅H₇O₂)(H₂O)₇]⁺", "spin": "singlet", "shape": "capped square antiprismatic", "donors": {"carbonyl O of C₅H₇O₂": 2, "H₂O": 7}, "free_energy_kJ_per_mol": 0}, {"form": "[Ba(C₅H₇O₂)(H₂O)₆]⁺", "spin": "singlet", "shape": "dodecahedral", "donors": {"carbonyl O of C₅H₇O₂": 2, "H₂O": 6}, "free_energy_kJ_per_mol": 21}]}, "its_clusters_with_outer_waters": [{"hydrogen_bonds_given_to_the_outer_waters": 11, "hydrogen_bonds_taken_from_them": 9, "ωB97M-V_charge_on_them_e": 0.08, "B3LYP-D4_bonds_to_the_centre_Å": {"carbonyl O of C₅H₇O₂": [2.77, 2.771], "H₂O": [2.853, 2.86, 2.892, 2.912, 2.916, 2.958, 3.028]}, "ωB97M-V_chemical_potential_less_that_with_no_outer_waters_kJ_per_mol": -5.9}], "the_first_cluster's_B3LYP-D4_atoms_Å": "Ba 0.000 0.000 0.000; C 1.929 -1.569 -4.389; C 1.421 -1.760 -2.976; O 1.527 -0.773 -2.180; C 0.865 -3.019 -2.640; C 0.429 -3.440 -1.369; C -0.099 -4.845 -1.204; O 0.456 -2.714 -0.316; H 1.406 -0.718 -4.854; H 1.791 -2.462 -5.011; H 3.000 -1.312 -4.359; H 0.811 -3.756 -3.442; H -0.076 -5.424 -2.136; H -1.137 -4.794 -0.833; H 0.492 -5.366 -0.434; O -0.014 2.118 2.065; O -1.775 -0.591 -2.163; O 2.692 0.984 0.391; O 1.071 -0.927 2.545; O -0.123 2.477 -1.412; O -2.639 0.967 0.775; O -1.727 -2.202 1.159; H -0.955 -2.715 0.832; H -2.695 0.972 1.755; H 1.630 -1.710 2.314; H -0.953 2.940 -1.154; H -1.352 -0.999 -2.933; H 2.783 1.221 1.338; H 0.853 2.081 2.529; H -0.166 2.363 -2.393; H 0.332 -1.254 3.105; H -1.645 -2.131 2.134; H -0.127 3.038 1.781; H -2.415 -1.270 -1.821; H 2.758 1.834 -0.103; H -3.490 0.605 0.442; O 2.561 -2.952 1.452; H 1.824 -3.037 0.806; H 3.221 -2.396 0.974; O -4.914 0.140 -0.597; H -4.603 0.679 -1.370; H -5.820 0.423 -0.408; O -1.311 -1.519 3.814; H -1.504 -1.919 4.675; H -1.654 -0.592 3.849; O -2.582 3.302 -0.586; H -2.900 4.100 -0.139; H -2.659 2.557 0.063; O 4.215 -1.254 -0.003; H 3.733 -0.396 0.096; H 5.094 -1.095 0.370; O -2.088 1.074 3.494; H -1.303 1.554 3.129; H -2.485 1.660 4.156; O 2.452 3.239 -1.129; H 2.665 4.159 -0.915; H 1.464 3.171 -1.173; O 2.378 1.330 3.132; H 1.975 0.424 3.127; H 2.863 1.427 3.964; O -3.583 1.505 -2.565; H -3.265 2.244 -2.008; H -2.869 0.828 -2.511; O 0.095 1.997 -4.106; H 1.063 1.838 -3.959; H 0.049 2.775 -4.681; O -3.535 -2.245 -0.916; H -3.000 -2.288 -0.091; H -4.170 -1.513 -0.761; O 2.653 1.435 -3.299; H 2.304 0.625 -2.844; H 2.741 2.107 -2.593"}], "run_times": ["a search by a learned potential (OrbMol-v2, with a cheap continuum), with single points and forces by B3LYP-D4 in C-PCM water in PySCF (31 atoms): 397 s on 8 vCPUs (Intel Xeon).", "relaxation of the likeliest forms by B3LYP-D4 in C-PCM water, in PySCF (31 atoms): 2,583 s on 8 vCPUs (AMD EPYC).", "a search by a learned potential (OrbMol-v2, with a cheap continuum), with single points by B3LYP-D4 in C-PCM water in PySCF, 2 runs (3 to 14 atoms): 18 to 142 s each on 8 vCPUs (AMD EPYC).", "relaxation of the likeliest forms by B3LYP-D4 in C-PCM water, in PySCF, 2 runs (3 to 14 atoms): 17 to 129 s each on 4 vCPUs (AMD EPYC).", "vibrations by B3LYP-D4 in C-PCM water, in PySCF, 2 runs (3 to 14 atoms): 5 to 218 s each on 4 vCPUs (AMD EPYC).", "def2-TZVPD single points in PySCF, in four functionals in SMD water, and in ωB97M-V also in C-PCM and a vacuum, 7 runs (3 to 31 atoms): 11 to 1,413 s each on 4 vCPUs (AMD EPYC, Intel Xeon).", "vibrations by B3LYP-D4 in C-PCM water, in PySCF, 5 runs (22 to 33 atoms): 326 to 2,499 s each on 16 vCPUs (AMD EPYC, Intel Xeon).", "a search of outer waters by a learned potential (OrbMol-v2, with a cheap continuum), 9 runs (50 to 72 atoms): 798 to 1,553 s each on 32 vCPUs (AMD EPYC, Intel Xeon).", "relaxation with outer waters by B3LYP-D4 in C-PCM water, in PySCF, 7 runs (50 to 64 atoms): 524 to 1,693 s each on 16 vCPUs (AMD EPYC, Intel Xeon).", "def2-TZVPD single points in PySCF, in three functionals in SMD water, 6 runs (61 to 72 atoms): 760 to 3,270 s each on 32 vCPUs (AMD EPYC, Intel Xeon).", "vibrations with outer waters by B3LYP-D4 in C-PCM water, in PySCF, 17 runs (50 to 72 atoms): 952 to 7,285 s each on 32 vCPUs (AMD EPYC, Intel Xeon).", "def2-TZVPD single points in PySCF, in three functionals in SMD water, 3 runs (50 atoms): 1,127 to 1,220 s each on 16 vCPUs (AMD EPYC).", "a search by a learned potential (OrbMol-v2, with a cheap continuum), with single points and forces by B3LYP-D4 in C-PCM water in PySCF (42 atoms): 1,574 s on 16 vCPUs (AMD EPYC).", "relaxation of the likeliest forms by B3LYP-D4 in C-PCM water, in PySCF (39 atoms): 3,956 s on 16 vCPUs (AMD EPYC).", "def2-TZVPD single points in PySCF, in four functionals in SMD water, and in ωB97M-V also in C-PCM and a vacuum, 4 runs (30 to 36 atoms): 808 to 2,210 s each on 8 vCPUs (AMD EPYC, Intel Xeon).", "vibrations by B3LYP-D4 in C-PCM water, in PySCF (36 atoms): 1,542 s on 32 vCPUs (AMD EPYC).", "relaxation with outer waters by B3LYP-D4 in C-PCM water, in PySCF, 2 runs (69 to 72 atoms): 1,771 to 1,977 s each on 32 vCPUs (AMD EPYC, Intel Xeon)."]}